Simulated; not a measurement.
{"formula": "BaSr4Au2O8", "space_group": "I4/mmm", "property": "point defect", "of": {"defect": "Ba on Au's site"}, "method": {"name": "HSE06 supercell at one k-point, with the atoms held where r²SCAN left them after a search in PBEsol, and corrected for its size", "program": "VASP 6.6.1, with our DFT code for the band gap and the permittivities, and pydefect 0.10.1 for the correction"}, "notes": ["Charges from +1 to −1 were calculated, in a supercell of 60 atoms whose images lie 10.7 Å apart. There, at one mean-value k-point, away from Γ, VASP relaxed eleven defect structures with PBEsol, and then, with r²SCAN, the best at each charge that the defect held. A relaxation stops, often at its first step in the second functional, once it is predicted to gain under 4 meV more in the first or 8 meV in the second, and that gain is counted. One that runs out of steps may have up to 50 meV left. The size correction (after Kumagai and Oba) uses a static permittivity of 12.4 to 13.4 by axis.", "Each charge's spin was chosen at a k-point that splits degenerate levels, and in PBEsol unless another came close there, so a higher one may be the true one. Only the nearest neighbours are listed, so longer bonds may be left out.", "The remaining notes are on the crystal's structure and ground state.", "In our tests on compounds of Rh, Ir, Pd, Pt or Au with oxygen or a halogen, the gap in r²SCAN was typically 30 to 50% narrower than HSE06's, which may itself be too wide."], "caution": "Some of these results are doubtful; see the notes after them.", "values": {"host_band_gap_eV": 3.02, "stable_charges": null, "transition_levels": [{"charges": "+1/0", "above_valence_band_eV": null, "below_conduction_band_eV": null}, {"charges": "0/-1", "above_valence_band_eV": 1.21, "below_conduction_band_eV": 1.81}]}, "structure": {"cell": {"a": 8.434, "c": 6.584}, "sites": [["Ba", "2a", 0, 0, 0], ["Sr", "8h", 0.2784, 0.2784, 0], ["Au", "4d", 0, 0.5, 0.25], ["O", "16n", 0, 0.2603, 0.2432]], "relaxed_in": "r²SCAN", "starting_structure": "a calculated one, made by putting other elements into a structure from the Materials Project or the Crystallography Open Database and relaxing it with the learned potential PET-OMat"}, "ground_state": {"method": "r²SCAN", "program": "our DFT code", "energy_above_hull_meV_per_atom": 0, "magnetic_order": "none"}, "notes_on_the_results": {"notes": ["VASP then ran HSE06 on four of the defect's structures and on the perfect cell, with the atoms held. Those are the states that were stable in r²SCAN or might become so, and the hybrid hasn't tested any other charge. The valence-band top is the perfect cell's highest level, moved by r²SCAN's step from its k-point to the true top, and the gap of 3.0 eV is HSE06's by our DFT code. These values leave out spin–orbit coupling, which narrows the ground state's gap by 0.04 eV.", "The study in r²SCAN has these doubts. At a charge of +1, but for the move of the valence-band top to HSE06's, holes are bound hardly more deeply than in the perfect crystal, if at all, and may lie on the host. So that charge isn't counted. Whether a charge more positive than 0 is stable isn't known, since that turns on an energy that this method can't give. The hybrid ran only on its structures, so a level beside a charge of +1 isn't settled here either.", "As the Fermi level rises through the gap, the defect's charge seems to go from +1 to 0, then −1. (+1/0) isn't settled, and came out 0.89 eV above the valence-band top and 2.13 eV below the conduction-band bottom. (0/−1) lies 1.21 eV above the valence-band top and 1.81 eV below the conduction-band bottom.", "Counting from the valence-band top, the study from r²SCAN's energies, in the same gap, has (+1/0) at 1.08 eV; (0/−1) at 1.40 eV. Not all of that study's levels are settled.", "At a charge of −1, it has 4 O at 2.45 Å, where Au had 4 O at 2.02 Å, and lies 0.4 Å off the site. At a charge of 0, with one unpaired electron and 87% of the atoms' spin on two O, it has 4 O at 2.34 to 2.44 Å, where Au had 4 O at 2.02 Å, and lies 0.3 Å off the site. At a charge of +1, with two unpaired electrons and 88% of the atoms' spin on four O, it has 4 O at 2.33 Å, where Au had 4 O at 2.02 Å.", "HSE06 often makes so wide a gap too narrow, by a few tenths of an eV or, in the widest, by over 2 eV, so levels may lie further from one edge or both than is given, and one just inside the true gap may be missed."], "on_the_method": {"known_error": "This sort of defect wasn't checked systematically, but donors' levels deeper than 0.1 eV were 0.3 eV from measured ones on average, and anion vacancies' 0.5 eV."}}, "run_times": {"this_property": ["Our DFT code, r²SCAN single point (15 atoms, 45 k-points): 9 s on 4 vCPUs (Intel Xeon).", "Our DFT code, HSE06 single point with band energies (15 atoms, 45 k-points, bands at 1 k-point): 44 s on 16 vCPUs (AMD EPYC).", "Our DFT code, r²SCAN single point with band energies (15 atoms, 5×5×5 k-mesh, bands at 4 k-points): 12 s on 4 vCPUs (Intel Xeon).", "Our DFT code, r²SCAN DFPT Γ-point phonons, permittivity and Born charges with their ground state (15 atoms, 4×4×4 k-mesh, further k-points of its own for the field's response): 43 s on 16 vCPUs (AMD EPYC).", "pydefect, finite-size charge corrections, 19 runs: 2 to 3 s each on 4 vCPUs, summing to 52 s.", "Its runs, timed or not, include those on the perfect crystal, and the semilocal search for the defect's structures."]}}